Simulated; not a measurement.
{"formula": "Pd2Al13", "space_group": "P-1", "property": "optical response and colour of a metal", "method": {"name": "r²SCAN", "program": "dft", "known_error": "In our tests on 21 metals, its reflectance near 633 nm missed the measured one by 4 percentage points in the median, but by 19 to 28 in copper, TiN and AuAl₂, and in an earlier test by 38 in VN."}, "notes": ["The spectrum is that of independent particles, without local fields or spin–orbit coupling. The free electrons' damping isn't calculated, but taken as 0.1 eV. The transitions between bands are smeared by 0.1 eV, and their lifetimes, which would smooth peaks and dips, are left out.", "A reflectance is a flat surface's at normal incidence, and the colour is that of its mirror reflection in daylight. They and ε are means over polarisations. The film is free-standing and has that mean ε, and the sunlight is AM1.5G. The sphere is far smaller than the wavelength, and a value for a range is a mean over photon energy.", "The lowest plasmon is taken as the first energy at which ε₁ rises through zero with an ε₂ under 2, or under 5 if that zero is sharp. The strongest peak of energy loss can lie far higher. Over 8 eV ε₁ often grazes zero, so the plasmon can be many eV wide, and another zero could have counted. Its energy hasn't been tested against measurement."], "structure": {"cell": {"a": 4.805, "b": 6.361, "c": 8.32, "alpha": 72.15, "beta": 74.27, "gamma": 82.18}, "sites": [["Pd", "2i", 0.154, 0.7926, 0.4635], ["Al", "1a", 0, 0, 0], ["Al", "2i", 0.0538, 0.4034, 0.731], ["Al", "2i", 0.2056, 0.1932, 0.2129], ["Al", "2i", 0.2647, 0.6038, 0.9336], ["Al", "2i", 0.3133, 0.0069, 0.6595], ["Al", "2i", 0.407, 0.4013, 0.401], ["Al", "2i", 0.477, 0.7974, 0.1354]], "relaxed_in": "r²SCAN", "starting_structure": "a calculated one from the Alexandria database"}, "values": {"unscreened_plasma_energy_of_free_electrons_eV": 6.65, "least_unscreened_plasma_energy_over_polarisations_eV": 5.95, "polarisation_of_plasmon_and_onset": "in the direction in which the crystal conducts best", "lowest_plasmon_eV": 16.3, "interband_onset_eV": null, "reflectance_percent": {"450 nm": 77, "550 nm": 77, "633 nm": 79, "650 nm": 80}, "permittivity_at_633_nm": {"ε1": -29, "ε2": 29}, "interband_ε2": {"0.5 eV": 206, "0.75 eV": 116, "1 eV": 75, "1.25 eV": 52, "1.5 eV": 43, "2 eV": 28, "3 eV": 15, "5 eV": 4.4}, "plasmonic_quality_−ε1/ε2_at_633_nm": 0.98, "colour_CIELAB": {"L*": 91, "a*": 1, "b*": 0, "C*": 1}, "sunlight_absorbed_by_an_opaque_piece_percent": 18, "daylight_through_a_10_nm_film_percent": 11, "width_of_hyperbolic_range_eV": 0.0, "absorption_of_a_small_sphere_in_water_um2_per_um3": {"400 to 700 nm": 6.6, "700 to 1350 nm": 1.6}, "mean_interband_ε2_from_800_to_2500_nm": 88}, "ground_state": {"method": "r²SCAN", "program": "dft", "energy_above_hull_meV_per_atom": 56, "magnetic_order": "none"}, "notes_on_the_results": {"notes": ["The free electrons' plasma energy is 6.65 eV (7.4 at 41° from a, 6.5 at 47° from b and 5.9 at 4° from c). The plasmon is given for light polarised in the direction in which the crystal conducts best. With the transitions between bands, the lowest plasmon lies at 16.30 eV, where that polarisation's ε₁ rises through zero and ε₂, with the free electrons' part, is 0.25.", "For light polarised in the direction in which the crystal conducts best, the ε₂ of the transitions between bands is already over 1 at 0.3 eV, the lowest energy that is looked at, so no onset is given. A clear window, in which it stays under 1 just above the plasmon, is looked for only where the plasmon lies under 5 eV.", "At 633 nm, depending on the polarisation, the reflectance runs from 76 to 83%, a contrast of 7 points.", "The absorption of a small sphere of it in water has no strong, clear peak between 0.5 and 5 eV, but rises to 68 μm² per μm³ by 5 eV. The sphere's plasmon needs ε₁ near −3.5 and a small ε₂."]}, "run_times": {"this_property": ["r²SCAN single point with independent-particle optics (15 atoms, 270 k-points, 121 bands, k·p interpolation between the k-points): 50 s on 16 vCPUs (AMD EPYC)."]}}